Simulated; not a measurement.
{"formula": "C16H18CuN4O12", "space_group": "P-1", "property": "band gap and magnetic moments under pressure", "method": {"name": "r²SCAN+rVV10, from cells of slightly less and more volume with the shape and atoms relaxed, at 0 K", "program": "dft", "known_error": "In our tests of r²SCAN on nine mostly stiff crystals without moments, the gap's dE/d ln V was on average 1.0 eV from the measured one and its dE/dP 7 meV per GPa, though a soft crystal's error per GPa can be many times that, and those tests say nothing of a magnet's slopes."}, "notes": ["Its molecules, chains or layers are only weakly bound to one another, so the modulus, and any slope per GPa, is rough.", "The remaining notes are on the crystal's structure and ground state.", "r²SCAN binds monovalent Cu in oxides too weakly against divalent Cu and the metal, by about 0.1 eV for each Cu atom in our test against measurement. So it makes Cu₂O unstable against CuO and Cu, though the real one is stable.", "Without a U, the gap in r²SCAN+rVV10 of a compound with moments on an open d shell can be several times too narrow.", "r²SCAN+rVV10 can choose the wrong magnetic order, or give one to a crystal that really has none."], "caution": "The crystal's structure or ground state is in some doubt; see the notes after the results.", "structure": {"cell": {"a": 6.648, "b": 6.611, "c": 10.76, "alpha": 77.11, "beta": 75.33, "gamma": 82.01}, "sites": [["N", "2i", 0.3276, 0.3559, 0.1215], ["N", "2i", 0.4271, 0.7881, 0.4619], ["H", "2i", 0.0776, 0.4108, 0.8529], ["H", "2i", 0.0892, 0.3482, 0.499], ["H", "2i", 0.1528, 0.8213, 0.6009], ["H", "2i", 0.2407, 0.3872, 0.052], ["H", "2i", 0.2925, 0.2902, 0.8776], ["H", "2i", 0.2928, 0.2362, 0.6737], ["H", "2i", 0.3278, 0.7056, 0.7865], ["H", "2i", 0.3409, 0.8393, 0.3893], ["H", "2i", 0.471, 0.2789, 0.0972], ["Cu", "1a", 0, 0, 0], ["C", "2i", 0.1085, 0.9532, 0.2307], ["C", "2i", 0.2401, 0.3967, 0.2395], ["C", "2i", 0.2567, 0.3174, 0.473], ["C", "2i", 0.2996, 0.8594, 0.1391], ["C", "2i", 0.3187, 0.7757, 0.5862], ["C", "2i", 0.3643, 0.3325, 0.3424], ["C", "2i", 0.3653, 0.2562, 0.5703], ["C", "2i", 0.4203, 0.7138, 0.6874], ["O", "2i", 0.0469, 0.9731, 0.8189], ["O", "2i", 0.0612, 0.4838, 0.2688], ["O", "2i", 0.117, 0.9526, 0.3448], ["O", "2i", 0.1488, 0.3327, 0.9208], ["O", "2i", 0.2795, 0.8639, 0.0241], ["O", "2i", 0.4536, 0.7866, 0.1851]], "relaxed_in": "r²SCAN+rVV10", "starting_structure": "a measured one from the Crystallography Open Database"}, "values": {"gap_slope_with_pressure_meV_per_GPa": -64.3, "gap_slope_with_log_volume_eV": 1.28, "least_direct_gap_slope_with_log_volume_eV": 1.37, "log_moment_slope_with_log_volume": null, "hydrostatic_bulk_modulus_GPa": 19.9}, "ground_state": {"method": "r²SCAN+rVV10", "program": "dft", "energy_above_hull_meV_per_atom": 159, "band_gap_eV": 1.34, "magnetic_order": "ferromagnetic", "kind_of_order_is_decided_in_this_method": false}, "notes_on_the_results": {"notes": ["With 2% less and more volume (steps of 0.02 in ln V), and the shape and atoms relaxed, in the same magnetic order, the pressure changes by +0.43 and −0.37 GPa, which is a bulk modulus of 19.9 GPa. Each 1% of volume changes a by 0.23%, b by 0.71% and c by 0.13%, and the angles too.", "The r²SCAN+rVV10 gap changes by −24 meV when squeezed and by +27 meV when stretched, so dE/d ln V is 1.28 eV and dE/dP is −64.3 meV per GPa.", "The least direct gap changes by −26 meV when squeezed and by +29 meV when stretched, so its dE/d ln V is 1.37 eV and its dE/dP is −68.8 meV per GPa.", "The moments are too weak for a slope, at 0.022 μB per atom. From the squeezed cell to the stretched one, the integral of the spin density's size is 0.022, 0.022 and 0.022 μB per atom.", "The remaining notes are on the crystal's structure and ground state.", "Its volume ends 7% smaller than in the measured structure from which it began. The calculation leaves out thermal and zero-point expansion.", "The magnetic order is undecided, since the lowest states are too close to rank with confidence."]}, "run_times": {"this_property": ["r²SCAN+rVV10 relaxation in a fixed cell, 9 runs (51 atoms, 90 k-points, spin-polarised): from 67 s (1 step) to 4.0 min (8 steps) on 16 vCPUs (Intel Xeon), summing to 24 min.", "r²SCAN+rVV10 single point with band energies, 3 runs (51 atoms, 90 k-points, spin-polarised): from 55 s (bands at 46 k-points) to 80 s (bands at 63 k-points) on 16 vCPUs (Intel Xeon), summing to 3.4 min.", "Together these used 7.4 vCPU-hours."]}}